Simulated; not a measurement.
{"property": "binding energies and charge levels of a defect pair", "host": "zinc-blende ZnSe", "formula": "ZnSe", "space_group": "F-43m", "defect": "Cl on a site of Se next to N on a site of Se", "symbol": "Cl_Se–N_Se", "method": "The defects' values and the gaps are calculated by DFT, and not measured. The main ones are the hybrid HSE06's, with r²SCAN's beside them where those were obtained. The program is the DFT code (and for some runs version 0.2.0), a plane-wave PAW code, at 420 eV, with one mean-value k-point in each supercell. In every functional the cell is held at r²SCAN's lattice, and the host's sites and the distances between them are r²SCAN's. At each charge r²SCAN relaxed many starts in the small cell (sites, bonds made or broken, spins and random moves), and the best of those in the main cell. HSE06 then relaxed the best few at the charges that might be stable, with further starts where a carrier might settle on one atom. Charged cells have Kumagai and Oba's correction (Phys. Rev. B 89, 195205), by our own code, with the static permittivity. Band edges are the perfect crystal's in the same functional, a hybrid's from a coarse mesh plus r²SCAN's change to a fine one, and they aren't shifted to the measured gap. As a check of the size, r²SCAN's lowest structures were relaxed again in the large cell. There is no spin–orbit coupling, dispersion term or vibrational energy. Each run's spin is collinear and fixed. Open shells with no net spin were tried only on dangling bonds in a covalent crystal, or where some moments had turned over by themselves. Holes on separate anions were mostly tried only with parallel spins, so their net spin is undecided.", "known_error": "Against 60 measured levels of pairs, most of them in Si and none a deep one in an oxide, this method's HSE06 missed by 0.09 eV on average and by at most 0.42, so close levels or spins may be in the wrong order, and 14 of the 60 came out metastable or at or beyond a band's edge. Against 18 measured binding energies HSE06 missed by 0.21 eV on average and by at most 0.74, nearly always binding too strongly. Other functionals' values weren't checked against measurements. Levels in wide-gap oxides and nitrides are probably less sure, since they move with the share of exact exchange. The large cell moved about 95% of r²SCAN's levels and bindings by 0.09 eV or less, though it tends to move a layered host's further. Searching 61 defects again, with three times the random moves, found a lower state in HSE06 for 5 of them, by 0.2 to 0.5 eV, and at 7 of 183 stable charges.", "definitions": "The two parts are nearest neighbours of their kinds of site, and an interstitial lies beside its partner or on an atom beside it. A binding energy is the separate parts' energy less the pair's, so it's positive where they attract. At a fixed charge the parts share it in the cheapest way that their counted states allow, which may leave a hole (h⁺) or an electron (e⁻) to the crystal. At a given Fermi level each has its own stable charge, and electrons come and go at that level. A neutral defect is the lowest of its neutral state and its charged ones with their carriers given to the crystal, at the band's edge or self-trapped. Each charge has the lowest sites, shape and spin that were found for it, so a level may join states on unlike sites. Levels are thermodynamic. Stable charges, structures and unlabelled values are HSE06's. A level at or just beyond an edge is of a localised state, and may lie inside the real gap, above all where HSE06's is too narrow. Another functional's values are for the same charges, from its own valence band, and may lie outside its own gap. They're left out where no such state was obtained in it, or its lowest isn't counted. A state isn't counted if a carrier has over 30% of its weight spread on the far half of the atoms, so shallow, hydrogen-like levels are missing, and such a donor or acceptor shows as charged across the gap. Nor is one in which the host breaks down at an extreme charge, by joining its anions with more holes than the parts bring or by further atoms leaving their sites, though most that have a milder charge's shape do count, as do most pairs with v_O at +2. Such states weren't searched in full. A state's energy is its cell's less the perfect cell's, with its electrons exchanged at the valence band's top and no reservoir for its atoms. Its nearest atoms are in Å from its middle. An atom's moment is the spin in its share of the cell, which can be a neighbour's dangling bond's. A small v is a vacancy.", "notes_with_values_in_HSE06_unless_they_name_another_method": [], "band_gap_eV": {"HSE06": 2.42, "r2SCAN": 1.87}, "binding_energies": {"at_fixed_charge": [{"reaction": "Cl_Se(+1) + N_Se(-1) → Cl_Se–N_Se(0)", "binding_eV": {"HSE06": 0.49, "r2SCAN": 0.48, "r2SCAN_in_the_large_cell": 0.47}}], "by_fermi_level_in_HSE06": [{"fermi_level": "the valence band's top", "reaction": "Cl_Se(+1) + N_Se(-1) → Cl_Se–N_Se(0)", "binding_eV": {"HSE06": 0.49}}, {"fermi_level": "mid-gap", "reaction": "Cl_Se(+1) + N_Se(-1) → Cl_Se–N_Se(0)", "binding_eV": {"HSE06": 0.49}}, {"fermi_level": "the conduction band's bottom", "reaction": "Cl_Se(+1) + N_Se(-1) → Cl_Se–N_Se(0)", "binding_eV": {"HSE06": 0.49}}], "between_neutral_defects_in_HSE06": {"binding_eV": {"HSE06": 2.91}, "with_their_carriers_in_the_crystal": ["Cl_Se(+1)", "N_Se(-1)"]}, "further_apart_in_r2SCAN": {"charge": 0, "about": "Some pairings beyond nearest neighbours, on the nearest pair's kinds of site, each relaxed once at its spin, with no search. A negative energy means that it's bound more strongly.", "pairings": [{"sites_apart_Å": 5.67, "energy_above_the_nearest_pair_eV": {"r2SCAN": 0.16}}]}}, "stable_charges_in_HSE06": [0], "charge_transition_levels": [], "parts_alone": {"Cl_Se": {"stable_charges_in_HSE06": [1], "charge_transition_levels": []}, "N_Se": {"stable_charges_in_HSE06": [-1], "charge_transition_levels": []}}, "states": [{"method": "HSE06", "charge": 3, "stable_for_fermi_levels_eV": null, "net_spin_μB": 1, "structure": "One N lies between the sites, with 1 Se at 1.84 Å and 2 Zn at 2.02 to 2.08 Å. One Cl lies on a 4-fold site of Se, with 4 Zn at 2.45 to 2.75 Å. One Se lies between the sites, with 1 N at 1.84 Å and 3 Zn at 2.49 to 2.80 Å. A 4-fold site of Se is empty, 3.22 Å from the N, 4.25 Å from the Cl and 1.38 Å from the Se. A 4-fold site of Se is empty, 1.28 Å from the N, 4.26 Å from the Cl and 2.75 Å from the Se. The two empty sites are 4.01 Å apart. Its largest moments, in μB, are 0.74 on N and 0.10 on Se.", "energy_eV": {"HSE06": 9480.612}, "of_which_Kumagai_Oba_correction_eV": 0.881}, {"method": "HSE06", "charge": 2, "stable_for_fermi_levels_eV": null, "net_spin_μB": 0, "structure": "One N lies between the sites, with 1 Se at 1.97 Å and 3 Zn at 1.99 to 2.05 Å. One Cl lies on a 4-fold site of Se, with 4 Zn at 2.47 to 2.71 Å. One Se lies between the sites, with 1 N at 1.97 Å and 3 Zn at 2.47 to 2.54 Å. A 4-fold site of Se is empty, 2.98 Å from the N, 4.22 Å from the Cl and 1.08 Å from the Se. A 4-fold site of Se is empty, 1.14 Å from the N, 4.21 Å from the Cl and 3.07 Å from the Se. The two empty sites are 4.01 Å apart.", "energy_eV": {"HSE06": 9479.944}, "of_which_Kumagai_Oba_correction_eV": 0.335}, {"method": "HSE06", "charge": 1, "stable_for_fermi_levels_eV": null, "net_spin_μB": 1, "structure": "One N lies 0.49 Å from a 4-fold site of Se, with 3 Zn at 1.94 to 1.97 Å. One Cl lies on a 4-fold site of Se, with 4 Zn at 2.57 to 2.82 Å. Those two atoms are 3.67 Å apart. Its largest moments, in μB, are 0.89 on N.", "energy_eV": {"HSE06": 9479.596}, "of_which_Kumagai_Oba_correction_eV": 0.052}, {"method": "HSE06", "charge": 0, "stable_for_fermi_levels_eV": [0.0, 2.42], "net_spin_μB": 0, "structure": "One N lies on a 4-fold site of Se, with 4 Zn at 1.92 to 1.98 Å. One Cl lies on a 4-fold site of Se, with 4 Zn at 2.51 to 3.16 Å. Those two atoms are 4.19 Å apart.", "energy_eV": {"HSE06": 9479.136}, "of_which_Kumagai_Oba_correction_eV": 0, "nearest_atoms": ["N 0.05 -1.48 1.48", "Cl -0.05 1.48 -1.48", "Zn 1.38 -0.51 0.51", "Zn -1.08 -2.60 0.32", "Zn -1.08 -0.32 2.60", "Zn 1.15 -2.64 2.64", "Zn 1.48 2.89 -2.89", "Zn -1.48 2.88 0.08", "Zn -1.48 -0.08 -2.88"]}], "search": {"charges_tried": [-2, -1, 0, 1, 2, 3, 4], "r2SCAN_relaxations_in_the_small_cell": 330, "r2SCAN_relaxations_in_the_main_cell": 39, "HSE06_relaxations": 12}, "host_crystal": {"lattice": "relaxed in r²SCAN", "primitive_cell_Å": ["2.8330 -2.8330 0.0000", "-2.8330 0.0000 -2.8330", "2.8330 2.8330 0.0000"], "atoms_Å": ["Zn 0.0000 0.0000 0.0000", "Se 1.4165 -1.4165 -1.4165"], "static_permittivity_in_r2SCAN_xx_yy_zz": [9.5, 9.5, 9.5], "supercells": {"small": {"atoms": 64, "nearest_image_Å": 11.3}, "main": {"atoms": 216, "nearest_image_Å": 17.0, "matrix": [[-3, 0, 3], [-3, 0, -3], [-3, -6, -3]], "k_point": [0.23, -0.23, -0.25]}, "large": {"atoms": 440, "nearest_image_Å": 23.7}}}, "run_times": ["search of many r²SCAN relaxations, four at a time, in the small cell, 11 runs (64 atoms): 841 to 2,426 s each on 16 vCPUs (AMD EPYC, Intel Xeon).", "r²SCAN relaxation, in the main cell: 73 s on 32 vCPUs (AMD EPYC).", "r²SCAN relaxation, in the main cell, 40 runs: 7 to 23 s each on one H100.", "HSE06 band edges, in the primitive cell (2 atoms): 11 s on 32 vCPUs (AMD EPYC).", "r²SCAN band edges, in the primitive cell, 2 runs (2 atoms): 5 to 31 s each on 32 vCPUs (AMD EPYC).", "HSE06 relaxation, in the main cell, 13 runs: 16 to 8,926 s each on one H100.", "r²SCAN relaxation, in the large cell, 2 runs: 13 to 16 s each on one H100."]}